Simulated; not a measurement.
{"material": "amorphous SiO₂/largely crystalline HfO₂ with an oxide layer of 75% B and 25% Pm", "family": "dipole layers between amorphous silica and largely crystalline hafnia", "design": {"dopant": "B", "codopant": "Pm", "share": 25}, "added_cations_1e14_per_cm2": {"B": 5.44, "Pm": 1.81}, "method": "Learned potentials made this structure. NEP89 quenched the two films, and PET-MAD relaxed them, and then, with every mass set to 25 u, melted the middle of the stack at 5000 K, held it at 3200 K for 4.5 ps, cooled it to 1400 K in 9 ps and then to 100 K, and relaxed it. r²SCAN in our DFT code at 500 eV (PAW, Γ point, dipole correction) then relaxed it for up to 12 steps, towards 0.12 eV/Å. Atoms tagged 0 stayed where the potentials put them, and those tagged 2 moved as one body. The undoped stacks' and crystalline oxides' values were calculated beforehand in our DFT code, with the same PAW files. A threshold shift is the vacuum step of a blank, which is the same stack with a layer of HfO₂, less this stack's. The learned potential is poor for open 4f shells, so it melted La in place of Pm, and only the DFT relaxation tells the two apart. There Pm is trivalent, with its 4f electrons held in the core, so their levels are left out of the gap.", "check_against_measurements": "This method missed its check: for six elements, differences between mean shifts were 0.32 V off, where 0.25 was allowed and predicting no change gives 0.44. That supports a large change's direction, and not its size. The other quantities are unchecked. No measured shift was compared for B. No measured shift was compared for Pm.", "limits": "There is no silicon channel, gate metal or fixed charge, and the layer was put at the interface by hand. The potentials have no explicit long-range electrostatics. PET-MAD's energies favour large dipoles more than r²SCAN's do, so it probably exaggerates differences between layers. The slab's free faces can set its gap. The melt's height is fixed by an assumed volume for each oxide, which the added thickness mostly repeats.", "note": "This is one small glass. Its step scatters from glass to glass by 0.6 to 1.2 V, depending on the layer, so only the mean of many is a prediction. A state's shares are as our DFT code divides it among the atoms, and another division would give other shares.", "caution": "Some of these results are doubtful; see the notes after them.", "zero_of_the_shifts": "The blank only adds HfO₂ to HfO₂, which should shift nothing, yet its vacuum step lies 0.26 ± 0.05 V from that of the stack with no layer, for an unknown cause. So the zero of these shifts is unsure by about that much, and those from the blank were mostly more negative than the measured ones.", "threshold_shift_of_all_cells_V": {"mean": -0.311, "standard_error": 0.077, "cells": 128, "mean_from_the_stack_with_no_layer": -0.047}, "r2SCAN": {"vacuum_step_hafnia_less_silica_eV": -1.216, "slab_gap_eV": 4.309, "highest_filled_state_shares": {"O": 0.95, "Si": 0.0, "Hf": 0.05, "Pm": 0.0, "B": 0.0}, "lowest_empty_state_shares": {"O": 0.42, "Si": 0.01, "Hf": 0.53, "Pm": 0.02, "B": 0.02}, "threshold_shift_V": 0.114, "largest_force_left_eV_per_angstrom": 0.083, "dopants": {"B": {"effective_coordination_number": 2.98, "oxygen_bond_angstrom": 1.369, "share_of_its_oxygens_on_Si": 0.31, "share_of_its_oxygens_on_Hf": 0.56}, "Pm": {"effective_coordination_number": 6.68, "oxygen_bond_angstrom": 2.439, "share_of_its_oxygens_on_Si": 0.36, "share_of_its_oxygens_on_Hf": 0.57}}, "Si_O_Si_bridges": 44, "oxygens_on_one_Si": 9, "O_O_bonds": 0}, "structure_from_the_learned_potentials": {"cell_angstrom": [10.5, 10.5, 29.0], "elements": "O Si O Si O O Si Si O Si O Si O O O O Si O O O O Si Si O O O Si O O O O O Si O O O O Si O O O O Si O O Si Si Si O O O Si O O Si O O O O O O Si Si O O O O O Si Si Si Si O O O O O Hf O Hf O Hf O O O O Hf O O O Hf O O O Hf Hf O O O O O Hf O O O Hf O O O O O Hf Hf Hf Hf Hf Hf O O Hf O O O O Hf Hf O Hf O O Hf O Hf O O O O Hf Hf Hf O O O O O Pm O O O O O O O B O B B O B B B O O Pm", "tags": "11000111100000111010100001100110101010001001010000001100100111111111110012121112111122121221121111122122122212211212212221221212222211112212121111111111111111111111", "positions_angstrom": [[7.976, 0.748, 14.168], [8.045, 1.01, 12.603], [5.775, 4.204, 5.634], [0.482, 7.724, 6.278], [7.397, 4.171, 7.644], [2.883, 3.539, 10.036], [6.147, 1.114, 10.406], [0.667, 6.701, 11.235], [8.351, 3.312, 16.439], [7.151, 4.893, 6.197], [1.87, 5.605, 8.513], [2.647, 4.184, 8.523], [4.549, 8.046, 6.535], [10.038, 4.964, 7.509], [6.857, 2.405, 9.707], [6.13, 5.459, 10.806], [6.15, 6.868, 9.991], [0.224, 9.252, 5.733], [7.581, 7.654, 9.806], [6.677, 8.81, 7.648], [6.564, 0.913, 11.951], [1.114, 0.074, 6.186], [10.056, 5.0, 5.878], [2.691, 8.866, 8.439], [0.391, 0.531, 7.554], [1.426, 5.593, 12.142], [3.739, 2.651, 11.113], [0.072, 7.45, 7.853], [1.223, 1.496, 5.405], [10.254, 5.987, 10.073], [0.72, 1.705, 11.889], [8.544, 4.627, 5.373], [2.144, 8.994, 9.96], [0.797, 4.043, 5.397], [3.039, 2.156, 12.508], [3.434, 2.932, 5.689], [6.67, 10.251, 9.706], [5.918, 7.465, 7.166], [4.088, 4.281, 7.788], [10.306, 6.548, 5.395], [4.518, 9.496, 13.22], [8.363, 1.619, 7.739], [0.286, 5.98, 8.534], [8.466, 2.576, 12.226], [2.669, 10.062, 6.239], [8.988, 3.427, 13.484], [9.507, 0.617, 8.361], [7.537, 9.067, 8.994], [5.611, 6.534, 8.459], [2.092, 7.518, 6.226], [8.942, 9.605, 8.466], [4.738, 3.371, 6.592], [9.184, 0.037, 11.893], [9.804, 1.354, 9.756], [7.131, 2.637, 8.129], [1.788, 3.089, 7.651], [1.74, 3.696, 13.809], [5.706, 2.26, 7.362], [6.842, 6.506, 6.23], [3.546, 5.413, 17.382], [0.907, 9.977, 10.34], [10.443, 0.605, 11.02], [4.251, 8.537, 11.942], [5.353, 7.921, 10.928], [4.904, 3.647, 11.771], [1.76, 7.495, 10.378], [3.316, 9.422, 10.975], [4.543, 1.443, 10.378], [1.329, 2.123, 13.333], [0.86, 5.07, 13.568], [1.808, 2.898, 6.013], [3.081, 8.616, 6.873], [6.008, 3.906, 16.077], [2.043, 8.944, 23.623], [6.834, 3.179, 18.719], [5.543, 8.942, 23.618], [3.713, 6.041, 14.779], [0.58, 6.596, 19.434], [0.162, 3.053, 17.984], [3.794, 2.544, 23.185], [1.889, 5.142, 19.958], [3.651, 1.396, 19.543], [8.953, 9.075, 16.374], [5.203, 5.497, 13.072], [3.796, 4.014, 21.794], [7.295, 4.013, 21.803], [5.434, 4.61, 18.092], [2.052, 6.501, 23.567], [3.016, 8.768, 16.179], [0.292, 4.017, 21.806], [7.292, 2.54, 23.189], [0.184, 0.127, 17.886], [2.877, 2.85, 16.482], [9.042, 6.5, 23.574], [2.252, 6.691, 16.3], [0.205, 1.499, 19.466], [5.476, 0.519, 19.866], [6.907, 8.414, 18.782], [1.987, 7.844, 18.792], [2.046, 3.692, 23.614], [7.297, 1.288, 21.603], [3.04, 9.92, 14.475], [3.801, 6.542, 21.608], [0.285, 1.291, 21.608], [1.094, 6.005, 14.841], [5.546, 5.131, 22.091], [0.29, 9.262, 21.809], [7.296, 6.54, 21.612], [0.912, 5.642, 17.614], [3.792, 9.262, 21.802], [9.041, 3.691, 23.622], [8.768, 3.958, 18.361], [2.117, 4.011, 18.268], [3.794, 7.793, 23.195], [1.874, 9.535, 17.863], [0.293, 7.796, 23.202], [9.043, 5.132, 22.098], [2.071, 10.479, 19.814], [5.544, 1.248, 23.555], [7.293, 7.792, 23.199], [3.792, 1.287, 21.603], [9.409, 7.742, 19.2], [7.295, 9.26, 21.804], [5.544, 6.498, 23.568], [8.559, 9.338, 18.329], [0.291, 2.544, 23.193], [8.982, 0.039, 19.98], [5.544, 10.376, 22.086], [0.295, 6.543, 21.617], [9.041, 8.943, 23.627], [2.041, 10.379, 22.091], [5.54, 3.69, 23.615], [7.439, 6.679, 19.506], [1.605, 8.832, 13.585], [9.005, 2.564, 19.807], [9.149, 5.329, 19.869], [2.041, 1.252, 23.559], [9.041, 10.38, 22.092], [7.277, 1.413, 19.505], [2.046, 5.133, 22.092], [3.621, 7.216, 12.671], [9.039, 1.249, 23.566], [1.927, 2.514, 19.693], [5.713, 5.548, 19.841], [7.398, 5.535, 17.857], [9.344, 1.068, 15.874], [3.172, 0.725, 17.584], [4.148, 3.203, 18.778], [7.812, 0.67, 17.735], [0.646, 8.216, 16.528], [1.63, 0.913, 14.371], [9.772, 4.822, 13.272], [10.172, 2.474, 14.133], [3.352, 1.578, 16.474], [7.584, 3.753, 14.297], [7.302, 3.69, 15.646], [0.368, 8.303, 13.426], [4.033, 1.096, 15.387], [4.149, 6.326, 13.536], [10.027, 8.492, 15.773], [5.427, 4.91, 11.823], [9.931, 8.38, 14.423], [10.416, 7.688, 12.268], [4.23, 3.465, 14.467]]}, "structure_after_r2SCAN": {"cell_angstrom": [10.5, 10.5, 29.0], "elements": "O Si O Si O O Si Si O Si O Si O O O O Si O O O O Si Si O O O Si O O O O O Si O O O O Si O O O O Si O O Si Si Si O O O Si O O Si O O O O O O Si Si O O O O O Si Si Si Si O O O O O Hf O Hf O Hf O O O O Hf O O O Hf O O O Hf Hf O O O O O Hf O O O Hf O O O O O Hf Hf Hf Hf Hf Hf O O Hf O O O O Hf Hf O Hf O O Hf O Hf O O O O Hf Hf Hf O O O O O Pm O O O O O O O B O B B O B B B O O Pm", "tags": "11000111100000111010100001100110101010001001010000001100100111111111110012121112111122121221121111122122122212211212212221221212222211112212121111111111111111111111", "positions_angstrom": [[8.103, 0.825, 14.168], [8.157, 1.021, 12.598], [5.775, 4.204, 5.634], [0.482, 7.724, 6.278], [7.397, 4.171, 7.644], [2.908, 3.518, 10.028], [6.201, 1.12, 10.423], [0.786, 6.65, 11.203], [8.498, 3.215, 16.302], [7.151, 4.893, 6.197], [1.87, 5.605, 8.513], [2.647, 4.184, 8.523], [4.549, 8.046, 6.535], [10.038, 4.964, 7.509], [6.885, 2.414, 9.707], [6.226, 5.402, 10.743], [6.217, 6.829, 9.964], [0.224, 9.252, 5.733], [7.632, 7.632, 9.763], [6.677, 8.81, 7.648], [6.668, 0.954, 11.954], [1.114, 0.074, 6.186], [10.056, 5.0, 5.878], [2.691, 8.866, 8.439], [0.391, 0.531, 7.554], [1.578, 5.549, 12.087], [3.786, 2.643, 11.098], [0.072, 7.45, 7.853], [1.223, 1.496, 5.405], [10.303, 5.972, 10.081], [0.841, 1.645, 11.89], [8.544, 4.627, 5.373], [2.207, 8.966, 9.972], [0.797, 4.043, 5.397], [3.136, 2.131, 12.515], [3.434, 2.932, 5.689], [6.688, 10.244, 9.724], [5.918, 7.465, 7.166], [4.088, 4.281, 7.788], [10.306, 6.548, 5.395], [4.695, 9.525, 13.131], [8.363, 1.619, 7.739], [0.286, 5.98, 8.534], [8.636, 2.56, 12.168], [2.669, 10.062, 6.239], [9.141, 3.421, 13.426], [9.507, 0.617, 8.361], [7.537, 9.067, 8.994], [5.611, 6.534, 8.459], [2.092, 7.518, 6.226], [8.942, 9.605, 8.466], [4.738, 3.371, 6.592], [9.264, 0.009, 11.899], [9.855, 1.324, 9.762], [7.131, 2.637, 8.129], [1.788, 3.089, 7.651], [1.888, 3.687, 13.807], [5.706, 2.26, 7.362], [6.842, 6.506, 6.23], [3.761, 5.382, 17.312], [0.964, 9.929, 10.352], [10.518, 0.575, 11.02], [4.359, 8.518, 11.919], [5.427, 7.863, 10.908], [4.94, 3.651, 11.755], [1.884, 7.447, 10.36], [3.411, 9.385, 10.947], [4.597, 1.431, 10.387], [1.433, 2.108, 13.34], [1.029, 5.068, 13.538], [1.808, 2.898, 6.013], [3.081, 8.616, 6.873], [6.148, 3.833, 15.952], [2.317, 8.889, 23.468], [7.082, 3.168, 18.603], [5.817, 8.887, 23.464], [3.874, 5.91, 14.744], [0.817, 6.54, 19.284], [0.394, 2.977, 17.805], [4.068, 2.489, 23.03], [2.135, 5.098, 19.811], [3.914, 1.328, 19.383], [9.167, 9.157, 16.241], [5.362, 5.484, 13.022], [4.07, 3.959, 21.639], [7.57, 3.958, 21.648], [5.654, 4.568, 17.968], [2.326, 6.446, 23.412], [3.196, 8.757, 15.999], [0.567, 3.962, 21.651], [7.567, 2.485, 23.034], [0.42, 0.112, 17.725], [3.107, 2.86, 16.348], [9.317, 6.445, 23.419], [2.442, 6.674, 16.257], [0.443, 1.464, 19.314], [5.744, 0.48, 19.715], [7.15, 8.355, 18.615], [2.238, 7.735, 18.507], [2.321, 3.638, 23.46], [7.572, 1.233, 21.448], [3.202, 9.948, 14.356], [4.076, 6.487, 21.453], [0.56, 1.236, 21.453], [1.268, 6.059, 14.758], [5.82, 5.076, 21.936], [0.565, 9.207, 21.654], [7.57, 6.485, 21.457], [1.09, 5.56, 17.485], [4.066, 9.207, 21.647], [9.316, 3.636, 23.468], [9.017, 3.922, 18.189], [2.35, 3.955, 18.137], [4.069, 7.738, 23.04], [2.099, 9.51, 17.703], [0.567, 7.741, 23.047], [9.318, 5.077, 21.943], [2.347, 10.396, 19.646], [5.819, 1.193, 23.4], [7.568, 7.737, 23.044], [4.066, 1.232, 21.448], [9.667, 7.723, 19.064], [7.57, 9.205, 21.649], [5.819, 6.443, 23.413], [8.79, 9.309, 18.202], [0.566, 2.489, 23.038], [9.248, 0.007, 19.831], [5.818, 10.321, 21.93], [0.57, 6.488, 21.462], [9.316, 8.888, 23.472], [2.316, 10.324, 21.936], [5.815, 3.635, 23.46], [7.703, 6.63, 19.35], [1.755, 8.927, 13.401], [9.265, 2.546, 19.656], [9.416, 5.289, 19.702], [2.316, 1.197, 23.404], [9.316, 10.325, 21.937], [7.526, 1.409, 19.368], [2.321, 5.078, 21.938], [3.759, 7.227, 12.735], [9.314, 1.194, 23.411], [2.183, 2.445, 19.539], [5.98, 5.511, 19.698], [7.65, 5.495, 17.695], [9.526, 1.071, 15.82], [3.394, 0.709, 17.401], [4.402, 3.138, 18.643], [8.053, 0.656, 17.619], [0.82, 8.208, 16.421], [1.734, 0.918, 14.412], [9.946, 4.802, 13.232], [10.314, 2.468, 14.1], [3.569, 1.581, 16.316], [7.728, 3.791, 14.19], [7.442, 3.628, 15.523], [0.537, 8.343, 13.308], [4.231, 1.143, 15.2], [4.309, 6.284, 13.522], [10.232, 8.538, 15.657], [5.529, 4.888, 11.778], [10.126, 8.436, 14.317], [10.551, 7.657, 12.213], [4.345, 3.47, 14.375]]}, "notes_on_the_results": {"known_limit": "Where our DFT code holds a lanthanide's 4f shell in the core, it uses pslibrary's PAW files with an added f projector. That projector was set by agreement with VASP, so a repeat in VASP isn't wholly independent. "}, "run_times": ["melt and quench of 2 cells with the learned potential PET-MAD, 64 runs (164 atoms): 3,337 to 7,454 s each on 4 vCPUs (AMD EPYC).", "r²SCAN relaxation in our DFT code, 128 runs (164 atoms): 127 to 736 s each on 16 vCPUs (AMD EPYC, Intel Xeon).", "HSE06 single point in our DFT code, 4 runs (164 atoms): 388 to 731 s each on 16 vCPUs (AMD EPYC, Intel Xeon)."]}